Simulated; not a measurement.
{"material": "amorphous In₃₈Hf₂₉Zn₂₃Sn₁₀ oxide", "family": "amorphous oxide semiconductors", "design": {"base": "In", "second": "Zn", "second_percent": 23, "third": "Hf", "third_percent": 29, "fourth": "Sn", "fourth_percent": 10}, "nominal_atomic_percent": {"Hf": 11.24, "In": 14.73, "O": 61.24, "Sn": 3.88, "Zn": 8.91}, "method": "One cell of this glass, which learned potentials quenched from the melt and DFT then relaxed. One cell's values scatter about the glass's. Springs kept the hot anions from pairing. So fast a quench leaves more disorder than a real glass has, and the composition may really crystallise or unmix. VASP then calculated the cells in r²SCAN+rVV10 at one k-point, without spin. A cell counts as relaxed if no force is over 0.15 eV/Å. A learned potential proposes how the ions follow a strain or a field, and directions in which it slides are pinned. That can leave one cell's modulus a fifth too high. The moduli are Voigt's averages, an upper bound. Neighbours are counted within 1.32 times the cation's usual distance to its three nearest anions, and their means are over the cations. The mean bond length averages each kind of bond's median. The formation energy is from the elements' crystals and molecules, whose runs had their own cutoff and k-meshes, with no correction. The electrons' responses are plain r²SCAN's. The spectrum is of independent electrons on a finer mesh, with the empty bands raised by HSE06's shift. Tauc's line is fitted where α is 30,000 to 200,000 per cm, and no gap is given where it ends well below the cells' lowest transitions. The index is at 633 nm, from ε∞ in a finite field, with that spectrum's dispersion.", "check_against_measurements": {"summary": "Against measurements on dense films and bulk glasses of oxides and oxynitrides, this method's mean error, and its root-mean-square error in a change, were: density 1% low and 5% (45 cases); Young's modulus 18% low and 21% (29 cases); index 1% high and 3% (34 cases); dielectric constant κ 3% low and 37% (76 cases); Tauc gap 13% low and 23% (31 cases, and 1 with no value). Over amorphous materials of all sorts, they were 1% high and 2% for 50 bond lengths, and 1% high and 13% for 53 coordination numbers. No formation energy or thermal conductivity was compared.", "properties": {"density": {"bar": "met", "least_change_taken_as_resolved": "12%"}, "Young's modulus": {"bar": "missed, with an error in a change of 21% (23% among films), against a bar of 11% and 64% for predicting no change", "least_change_taken_as_resolved": "26%"}, "refractive index": {"bar": "missed, with an error in a change of 4.1% among films, against a bar of 3.5% and 19% for predicting no change", "least_change_taken_as_resolved": "7%"}, "dielectric constant κ": {"bar": "missed, with an error in a change of 37% (45% among films), against a bar of 15% and 90% for predicting no change", "least_change_taken_as_resolved": "57%"}, "mean bond length": {"bar": "missed, with an error in a change of 2.7% among films, against a bar of 2% and 22% for predicting no change", "least_change_taken_as_resolved": "4%"}, "mean coordination number": {"bar": "missed, with an error in a change of 13% (15% among films), against a bar of 10% and 69% for predicting no change", "least_change_taken_as_resolved": "17%"}}}, "atoms_in_the_cell": {"Hf": 11, "In": 14, "O": 60, "Sn": 4, "Zn": 9}, "density_g_per_cm3": 7.504, "youngs_modulus_gpa": 107.834, "mean_coordination": 5.632, "mean_bond_length_angstrom": 2.102, "formation_energy_ev_per_atom": -2.372, "bulk_modulus_gpa": 106.166, "shear_modulus_gpa": 40.518, "failures": [], "structure_from_the_learned_potential": {"cubic_cell_side_angstrom": 10.765, "positions_angstrom": {"Hf": [[1.657, 5.761, 3.143], [10.722, 7.575, 0.806], [5.851, 10.061, 9.421], [8.011, 1.847, 2.811], [7.996, 9.235, 0.912], [10.391, 8.14, 8.545], [9.01, 2.073, 7.935], [1.165, 0.143, 7.569], [4.859, 1.097, 1.374], [0.642, 2.371, 4.808], [9.106, 10.499, 5.58]], "In": [[2.078, 10.156, 10.717], [6.192, 1.409, 6.24], [7.03, 4.442, 5.468], [2.176, 5.396, 6.515], [4.259, 7.122, 4.679], [4.222, 7.799, 0.78], [1.078, 3.046, 8.608], [10.671, 10.51, 2.658], [7.089, 7.305, 6.888], [1.613, 2.365, 1.565], [4.759, 4.249, 1.301], [9.557, 4.654, 2.988], [1.286, 8.23, 5.603], [6.567, 3.252, 9.499]], "O": [[8.429, 2.122, 9.822], [10.015, 9.099, 10.355], [6.268, 2.501, 1.906], [1.43, 1.008, 3.307], [5.531, 2.999, 5.121], [6.129, 5.983, 8.439], [8.001, 0.539, 7.023], [0.677, 4.011, 6.086], [3.075, 5.059, 4.541], [0.541, 0.585, 0.804], [2.864, 5.491, 1.429], [5.767, 5.976, 0.924], [4.592, 3.702, 10.056], [5.086, 9.043, 5.182], [9.269, 3.037, 1.705], [3.437, 6.877, 9.866], [10.672, 6.31, 4.215], [5.895, 6.199, 5.451], [0.987, 3.712, 10.674], [8.787, 0.288, 1.653], [5.076, 0.433, 7.677], [8.432, 5.802, 6.146], [10.544, 9.26, 4.541], [5.548, 8.61, 7.942], [0.489, 6.882, 7.019], [9.822, 8.638, 2.256], [3.66, 2.844, 2.375], [7.122, 0.424, 4.405], [4.297, 0.187, 3.168], [2.527, 2.093, 5.336], [7.184, 3.043, 7.421], [9.95, 3.868, 8.293], [1.805, 8.368, 1.063], [2.375, 10.028, 6.058], [10.64, 1.159, 8.907], [0.464, 6.645, 9.787], [8.52, 7.196, 0.678], [7.483, 8.585, 2.956], [0.171, 5.798, 1.678], [10.54, 1.344, 6.402], [8.08, 6.038, 3.383], [2.299, 7.52, 3.929], [8.189, 8.631, 5.562], [4.176, 9.777, 10.674], [6.286, 8.281, 10.647], [8.378, 3.327, 4.241], [9.678, 1.061, 4.058], [2.371, 4.661, 8.445], [3.26, 7.172, 6.625], [5.618, 1.267, 10.138], [10.316, 9.602, 7.122], [7.858, 4.667, 10.314], [7.741, 10.235, 9.915], [8.519, 7.439, 8.555], [2.452, 1.545, 8.249], [4.941, 7.884, 2.741], [6.282, 10.406, 1.616], [3.039, 1.316, 0.365], [0.842, 3.738, 3.243], [1.489, 9.433, 8.84]], "Sn": [[9.115, 7.661, 4.032], [2.071, 5.491, 10.271], [5.889, 9.712, 3.517], [7.24, 6.529, 10.026]], "Zn": [[10.024, 5.219, 6.853], [9.56, 0.529, 10.49], [9.496, 3.705, 10.634], [6.67, 6.801, 2.39], [4.443, 6.934, 8.241], [3.805, 3.213, 4.347], [4.264, 9.635, 6.795], [2.919, 0.353, 4.45], [3.915, 1.954, 9.373]]}}, "structure_relaxed_by_dft": {"cubic_cell_side_angstrom": 10.737, "positions_angstrom": {"Hf": [[1.67, 5.721, 3.127], [10.681, 7.544, 0.824], [5.846, 10.047, 9.416], [8.002, 1.821, 2.816], [7.978, 9.2, 0.933], [10.356, 8.119, 8.526], [9.004, 2.097, 7.877], [1.138, 0.135, 7.551], [4.837, 1.105, 1.38], [0.632, 2.363, 4.789], [9.056, 10.471, 5.569]], "In": [[2.063, 10.135, 10.683], [6.182, 1.452, 6.218], [7.067, 4.481, 5.386], [2.156, 5.363, 6.495], [4.245, 7.097, 4.661], [4.188, 7.786, 0.792], [1.081, 3.029, 8.61], [10.666, 10.429, 2.665], [7.039, 7.317, 6.887], [1.595, 2.349, 1.562], [4.761, 4.225, 1.279], [9.552, 4.631, 2.959], [1.306, 8.208, 5.586], [6.56, 3.242, 9.452]], "O": [[8.407, 2.13, 9.766], [9.976, 9.06, 10.354], [6.27, 2.498, 1.908], [1.435, 0.983, 3.314], [5.573, 3.016, 5.046], [6.098, 5.981, 8.401], [7.959, 0.558, 7.017], [0.644, 4.019, 6.012], [3.08, 5.048, 4.531], [0.53, 0.576, 0.814], [2.88, 5.469, 1.424], [5.736, 5.959, 0.888], [4.581, 3.687, 10.005], [5.062, 9.019, 5.186], [9.261, 3.004, 1.696], [3.412, 6.876, 9.841], [10.64, 6.251, 4.169], [5.871, 6.183, 5.46], [0.981, 3.701, 10.648], [8.77, 0.26, 1.682], [5.064, 0.493, 7.674], [8.463, 5.929, 6.016], [10.485, 9.194, 4.585], [5.514, 8.619, 7.931], [0.473, 6.88, 6.999], [9.794, 8.56, 2.303], [3.662, 2.823, 2.357], [7.123, 0.43, 4.39], [4.304, 0.188, 3.174], [2.523, 2.109, 5.337], [7.204, 3.099, 7.355], [9.942, 3.892, 8.257], [1.804, 8.348, 1.077], [2.364, 10.013, 6.053], [10.612, 1.162, 8.894], [0.448, 6.623, 9.76], [8.487, 7.15, 0.704], [7.466, 8.528, 2.973], [0.205, 5.74, 1.637], [10.495, 1.345, 6.392], [8.009, 5.943, 3.376], [2.281, 7.497, 3.898], [8.1, 8.641, 5.563], [4.162, 9.769, 10.659], [6.269, 8.272, 10.636], [8.439, 3.287, 4.271], [9.677, 1.031, 4.045], [2.376, 4.643, 8.42], [3.227, 7.152, 6.593], [5.621, 1.269, 10.131], [10.245, 9.596, 7.135], [7.845, 4.656, 10.266], [7.735, 10.224, 9.91], [8.483, 7.41, 8.54], [2.439, 1.52, 8.225], [4.925, 7.848, 2.742], [6.267, 10.375, 1.625], [3.03, 1.324, 0.36], [0.868, 3.706, 3.212], [1.478, 9.383, 8.809]], "Sn": [[9.044, 7.56, 4.115], [2.058, 5.485, 10.246], [5.882, 9.673, 3.523], [7.206, 6.51, 9.998]], "Zn": [[9.979, 5.235, 6.827], [9.513, 0.537, 10.467], [9.482, 3.701, 10.603], [6.664, 6.77, 2.347], [4.398, 6.929, 8.21], [3.819, 3.204, 4.328], [4.248, 9.663, 6.787], [2.928, 0.367, 4.454], [3.923, 1.928, 9.314]]}}, "run_times": ["melt and quench on the learned potential PET-MAD-S 1.6 (with VASP's single points, to correct its pressure), 6 runs (98 to 103 atoms): 3,157 to 9,420 s each on 16 vCPUs (AMD EPYC, Intel Xeon).", "r²SCAN+rVV10 relaxation in VASP, 6 runs (98 to 103 atoms): 999 to 4,476 s each on 16 vCPUs (AMD EPYC, Intel Xeon).", "r²SCAN response to a field in VASP, 4 runs (98 to 103 atoms): 2,235 to 5,013 s each on 16 vCPUs (AMD EPYC).", "r²SCAN+rVV10 force constants in VASP, 4 runs (98 to 103 atoms): 2,051 to 3,138 s each on 16 vCPUs (AMD EPYC, Intel Xeon).", "r²SCAN+rVV10 elastic constants in VASP, 6 runs (98 to 103 atoms): 3,457 to 8,218 s each on 16 vCPUs (AMD EPYC, Intel Xeon).", "HSE06 levels in VASP, 4 runs (98 to 103 atoms): 322 to 496 s each on 16 vCPUs (AMD EPYC).", "r²SCAN optical spectrum in VASP, 4 runs (98 to 103 atoms): 2,044 to 3,873 s each on 16 vCPUs (AMD EPYC)."]}